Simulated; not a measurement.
{"series": "C (between the sites) paired with another guest in CuAl₂", "what_changes": "the other guest", "about": "These values are gathered from the members' own records, and the series may have further members that aren't given here. A pair of members is compared in the methods that have both. The methods disagree on it if two put it in opposite orders, each by more than any stated margin, and it's otherwise too close to tell if one is within that margin. Signs are counted likewise. A percentage is null where the mean size is within the margin. Agreement between methods doesn't show that they're right.", "quantities": [{"quantity": "the greatest binding energy among the forms calculated, positive where the two attract, in eV", "methods_and_checks": ["Plane-wave PAW DFT in VASP 6.6.1, at 0 K and with no zero-point energy, in one periodic supercell of the ideal crystal. The learned potential PET-MAD proposed starts, and r²SCAN relaxed them. PBEsol and RPBE are single points on those structures, scaled to each one's own volume, and might themselves prefer others. All three share r²SCAN's corrections for a denser k-mesh and for elastic images. Against five measured pairs of substitutional metals in Cu and Ag, r²SCAN's mean error is 0.03 eV (29%), and it missed our mark on their differences, so close members may be out of order. It binds six measured pairs with interstitial guests in Nb and Ta 8 to 80% too weakly, which met our mark for two interstitials, and missed it for an interstitial with a substitutional guest. Compounds haven't been checked. In three tests in Al and Cu, a larger cell moved r²SCAN's values by 0.001 to 0.08 eV (2 to 60%)."], "members": [{"member": "C (between the sites)", "note": "r²SCAN's are 3.21 Å apart. Its own record lists doubts.", "r²SCAN": 0.517, "PBEsol": 0.507, "RPBE": 0.402}, {"member": "Co (in place of Cu)", "note": "r²SCAN's are 3.87 Å apart. Its own record lists doubts.", "r²SCAN": 0.055, "PBEsol": 0.067, "RPBE": 0.058}, {"member": "F (between the sites)", "note": "r²SCAN's are 3.10 Å apart. Its own record lists doubts.", "r²SCAN": 0.28, "PBEsol": 0.223, "RPBE": 0.21}, {"member": "H (between the sites)", "note": "r²SCAN's are 2.95 Å apart.", "r²SCAN": 0.152, "PBEsol": 0.135, "RPBE": 0.076}, {"member": "Mn (in place of Cu)", "note": "r²SCAN's are 2.15 Å apart. Its own record lists doubts.", "r²SCAN": 0.43, "PBEsol": 0.46, "RPBE": 0.336}, {"member": "N (between the sites)", "note": "r²SCAN's are 3.47 Å apart. Its own record lists doubts.", "r²SCAN": 0.275, "PBEsol": 0.274, "RPBE": 0.213}, {"member": "O (between the sites)", "note": "r²SCAN's are 3.50 Å apart. Its own record lists doubts.", "r²SCAN": 0.12, "PBEsol": 0.135, "RPBE": 0.086}, {"member": "Ru (in place of Cu)", "note": "r²SCAN's are 2.39 Å apart. Its own record lists doubts.", "r²SCAN": 0.21, "PBEsol": 0.228, "RPBE": 0.127}, {"member": "Si (in place of Cu)", "note": "r²SCAN's are 3.22 Å apart. Its own record lists doubts.", "r²SCAN": 0.009, "PBEsol": 0.003, "RPBE": -0.007}, {"member": "Ti (in place of Al)", "note": "r²SCAN's are 4.62 Å apart. Its own record lists doubts.", "r²SCAN": 0.133, "PBEsol": 0.258, "RPBE": 0.133}], "agreement": {"margin": 0.02, "all methods": {"on_each_member's_sign": {"agree": 9, "disagree": 0, "too_close_to_tell": 1}, "on_each_pair's_order": {"agree": 36, "disagree": 2, "too_close_to_tell": 7}}, "PBEsol against r²SCAN": {"on_each_member's_sign": {"agree": 9, "disagree": 0, "too_close_to_tell": 1}, "on_each_pair's_order": {"agree": 37, "disagree": 2, "too_close_to_tell": 6}, "mean_difference": 0.0109, "mean_absolute_difference_as_percent_of_the_mean_size": 13.3, "mean_absolute_difference_in_changes_between_members_as_percent_of_their_mean_size": 25.7}, "RPBE against r²SCAN": {"on_each_member's_sign": {"agree": 9, "disagree": 0, "too_close_to_tell": 1}, "on_each_pair's_order": {"agree": 39, "disagree": 0, "too_close_to_tell": 6}, "mean_difference": -0.0547, "mean_absolute_difference_as_percent_of_the_mean_size": 25.4, "mean_absolute_difference_in_changes_between_members_as_percent_of_their_mean_size": 25.8}}}, {"quantity": "the binding energy of the closest form calculated (r²SCAN's lowest of any within 0.15 Å of the least distance), positive where the two attract, in eV", "methods_and_checks": ["Plane-wave PAW DFT in VASP 6.6.1, at 0 K and with no zero-point energy, in one periodic supercell of the ideal crystal. The learned potential PET-MAD proposed starts, and r²SCAN relaxed them. PBEsol and RPBE are single points on those structures, scaled to each one's own volume, and might themselves prefer others. All three share r²SCAN's corrections for a denser k-mesh and for elastic images. Against five measured pairs of substitutional metals in Cu and Ag, r²SCAN's mean error is 0.03 eV (29%), and it missed our mark on their differences, so close members may be out of order. It binds six measured pairs with interstitial guests in Nb and Ta 8 to 80% too weakly, which met our mark for two interstitials, and missed it for an interstitial with a substitutional guest. Compounds haven't been checked. In three tests in Al and Cu, a larger cell moved r²SCAN's values by 0.001 to 0.08 eV (2 to 60%)."], "members": [{"member": "C (between the sites)", "note": "r²SCAN's are 3.21 Å apart. Its own record lists doubts.", "r²SCAN": 0.517, "PBEsol": 0.507, "RPBE": 0.402}, {"member": "Co (in place of Cu)", "note": "r²SCAN's are 2.28 Å apart. Its own record lists doubts.", "r²SCAN": 0.044, "PBEsol": 0.067, "RPBE": -0.027}, {"member": "F (between the sites)", "note": "r²SCAN's are 3.10 Å apart. Its own record lists doubts.", "r²SCAN": 0.28, "PBEsol": 0.223, "RPBE": 0.21}, {"member": "H (between the sites)", "note": "r²SCAN's are 1.13 Å apart.", "r²SCAN": -0.609, "PBEsol": -0.532, "RPBE": -0.561}, {"member": "Mn (in place of Cu)", "note": "r²SCAN's are 2.15 Å apart. Its own record lists doubts.", "r²SCAN": 0.43, "PBEsol": 0.46, "RPBE": 0.336}, {"member": "N (between the sites)", "note": "r²SCAN's are 2.78 Å apart. Its own record lists doubts.", "r²SCAN": -0.634, "PBEsol": -0.554, "RPBE": -0.466}, {"member": "O (between the sites)", "note": "r²SCAN's are 2.75 Å apart. Its own record lists doubts.", "r²SCAN": -0.059, "PBEsol": -0.019, "RPBE": 0.018}, {"member": "Ru (in place of Cu)", "note": "r²SCAN's are 2.39 Å apart. Its own record lists doubts.", "r²SCAN": 0.21, "PBEsol": 0.228, "RPBE": 0.127}, {"member": "Si (in place of Cu)", "note": "r²SCAN's are 3.22 Å apart. Its own record lists doubts.", "r²SCAN": 0.009, "PBEsol": 0.003, "RPBE": -0.007}, {"member": "Ti (in place of Al)", "note": "r²SCAN's are 2.01 Å apart. Its own record lists doubts.", "r²SCAN": 0.126, "PBEsol": 0.258, "RPBE": 0.115}], "agreement": {"margin": 0.02, "all methods": {"on_each_member's_sign": {"agree": 7, "disagree": 1, "too_close_to_tell": 2}, "on_each_pair's_order": {"agree": 38, "disagree": 5, "too_close_to_tell": 2}}, "PBEsol against r²SCAN": {"on_each_member's_sign": {"agree": 8, "disagree": 0, "too_close_to_tell": 2}, "on_each_pair's_order": {"agree": 42, "disagree": 2, "too_close_to_tell": 1}, "mean_difference": 0.0327, "mean_absolute_difference_as_percent_of_the_mean_size": 16.2, "mean_absolute_difference_in_changes_between_members_as_percent_of_their_mean_size": 14.1}, "RPBE against r²SCAN": {"on_each_member's_sign": {"agree": 7, "disagree": 1, "too_close_to_tell": 2}, "on_each_pair's_order": {"agree": 40, "disagree": 3, "too_close_to_tell": 2}, "mean_difference": -0.0167, "mean_absolute_difference_as_percent_of_the_mean_size": 25.8, "mean_absolute_difference_in_changes_between_members_as_percent_of_their_mean_size": 23.2}}}]}